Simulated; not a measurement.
{"formula": "Rb2TeBr6", "space_group": "Fm-3m", "property": "relaxed structure and ground state", "method": {"name": "PBE", "program": "dft", "in_general": "The crystal is relaxed with density functional theory in a plane-wave PAW code, using PBE, a GGA functional, with spin. DFT starts from a learned potential's guess (PET-MAD or PET-OMat) where that lies near the starting structure, and from the starting structure too where the guess goes far. A few collinear magnetic orders are tried wherever a moment survives, and the relaxation keeps the starting symmetry unless such an order lowers it. All this is at 0 K, for perfectly ordered crystals, without zero-point energy, spin–orbit coupling, a Hubbard U or long-range dispersion forces."}, "structure": {"cell": {"a": 11.105}, "sites": [["Rb", "8c", 0.25, 0.25, 0.25], ["Te", "4a", 0, 0, 0], ["Br", "24e", 0.2463, 0, 0]], "relaxed_in": "PBE", "starting_structure": "a calculated one from the Materials Project", "before_relaxation": {"space_group": "Fm-3m", "cell": {"a": 11.128}, "sites": [["Rb", "8c", 0.25, 0.25, 0.25], ["Te", "4a", 0, 0, 0], ["Br", "24e", 0.2457, 0, 0]]}}, "values": {"volume_Å3_per_atom": 38.04, "density_g_per_cm3": 3.77, "formation_energy_eV_per_atom": -1.06, "band_gap_eV": 2.05, "least_direct_gap_eV": 2.27, "magnetic_order": "none"}, "notes_on_the_results": {"notes": ["Relaxed Rb₂TeBr₆: space group Fm-3m, 9 atoms in the primitive cell, 38.04 Å³ per atom, 3.77 g/cm³", "Neighbours: Rb has 12 Br at 3.93 Å [RbBr₁₂ cuboctahedron]. Te has 6 Br at 2.74 Å [TeBr₆ octahedron]. Br has 1 Te at 2.74 Å and 4 Rb at 3.93 Å.", "Formation energy: −1.060 eV per atom, from bcc Rb (space group Im-3m), trigonal Te (space group P3_121) and solid Br₂ (space group Cmce).", "Magnetism: no moments survive from a start with parallel spins.", "Band gap (PBE): 2.05 eV, indirect, from W to L. The least direct gap is 2.27 eV, at L."]}, "run_times": {"this_calculation": ["The learned potential PET-MAD, first guess at the structure, which DFT may not use (9 atoms): 13 s on 4 vCPUs (AMD EPYC).", "PBE single point (9 atoms, 3×3×3 k-mesh, spin-polarised): 5 s on 4 vCPUs (Intel Xeon).", "PBE relaxation, 2 runs (9 atoms): 7 s (5×5×5 k-mesh, 2 steps) and 8 s (3×3×3 k-mesh, 6 steps) on 4 vCPUs (Intel Xeon).", "PBE single point with band energies, 2 runs (9 atoms, 3×3×3 k-mesh): 5 s (bands at 13 k-points) and 6 s (bands at 22 k-points) on 4 vCPUs (Intel Xeon).", "Together these used 2.9 vCPU-minutes."]}}